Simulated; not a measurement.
{"formula": "KCrSnO4", "space_group": "Pm", "property": "altermagnetism and spin splitting", "method": {"name": "r²SCAN+U (U = 1 eV on Cr)", "program": "dft", "known_error": "Its classing of a given order agreed with a second analysis for all 137 antiferromagnets in our tests, so it is as sure as the calculated order and structure."}, "notes": ["The values leave out spin–orbit coupling.", "The remaining notes are on the crystal's structure and ground state.", "In our tests on oxides, the gap in r²SCAN with a U missed measured ones by 0.5 eV on average, and was about as often too wide as too narrow.", "r²SCAN+U can choose the wrong magnetic order, or give one to a crystal that really has none."], "structure": {"cell": {"a": 5.266, "b": 3.113, "c": 6.531, "beta": 104.96}, "sites": [["K", "1a", 0, 0, 0], ["Cr", "1a", 0.15, 0, 0.5098], ["Sn", "1b", 0.6435, 0.5, 0.4911], ["O", "1a", 0.5334, 0, 0.6635], ["O", "1a", 0.7725, 0, 0.3323], ["O", "1b", 0.035, 0.5, 0.6645], ["O", "1b", 0.2488, 0.5, 0.3427]], "relaxed_in": "r²SCAN+U (U = 1 eV on Cr)", "starting_structure": "a calculated one, made by putting other elements into a structure from the Materials Project or the Crystallography Open Database and relaxing it with the learned potential PET-OMat"}, "values": {"is_altermagnet": false, "largest_spin_moment_within_a_sphere_μB": 2.48}, "ground_state": {"method": "r²SCAN+U", "program": "dft", "energy_above_hull_meV_per_atom": 19, "magnetic_order": "antiferromagnetic"}, "notes_on_the_results": {"notes": ["In the calculated order, spins are parallel out to 3.11 Å, and opposed in all of the Cr–Cr pairs at 5.27 Å and in all at 6.12 Å. The real crystal's pattern can be another.", "It isn't an altermagnet, since a translation takes one spin's atoms to the other's, which makes the two spins' bands the same at every k-point. None of the orders that were searched is one."]}}